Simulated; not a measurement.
{"material": "amorphous SiO₂/largely crystalline HfO₂ with an oxide layer of 50% Ba and 50% Mg", "family": "dipole layers between amorphous silica and largely crystalline hafnia", "design": {"dopant": "Ba", "codopant": "Mg", "share": 50}, "added_cations_1e14_per_cm2": {"Ba": 3.63, "Mg": 3.63}, "method": "Learned potentials made this structure. NEP89 quenched the two films, and PET-MAD relaxed them, and then, with every mass set to 25 u, melted the middle of the stack at 5000 K, held it at 3200 K for 4.5 ps, cooled it to 1400 K in 9 ps and then to 100 K, and relaxed it. r²SCAN at 500 eV (PAW, Γ point, dipole correction) then relaxed it for up to 12 steps, towards 0.12 eV/Å. Atoms tagged 0 stayed where the potentials put them, and those tagged 2 moved as one body. The undoped stacks' and crystalline oxides' values were calculated beforehand in the DFT code, with the same PAW files. A threshold shift is the vacuum step of a blank, which is the same stack with a layer of HfO₂, less this stack's.", "check_against_measurements": "This method missed its check: for six elements, differences between mean shifts were 0.32 V off, where 0.25 was allowed and predicting no change gives 0.44. That supports a large change's direction, and not its size. The other quantities are unchecked. No measured shift was compared for Ba.", "limits": "There is no silicon channel, gate metal or fixed charge, and the layer was put at the interface by hand. The potentials have no explicit long-range electrostatics. PET-MAD's energies favour large dipoles more than r²SCAN's do, so it probably exaggerates differences between layers. The slab's free faces can set its gap. The melt's height is fixed by an assumed volume for each oxide, which the added thickness mostly repeats.", "note": "This is one small glass. Its step scatters from glass to glass by 0.6 to 1.2 V, depending on the layer, so only the mean of many is a prediction. A state's shares are as the DFT code divides it among the atoms, and another division would give other shares.", "zero_of_the_shifts": "The blank only adds HfO₂ to HfO₂, which should shift nothing, yet its vacuum step lies 0.26 ± 0.05 V from that of the stack with no layer, for an unknown cause. So the zero of these shifts is unsure by about that much, and those from the blank were mostly more negative than the measured ones.", "threshold_shift_of_all_cells_V": {"mean": -0.983, "standard_error": 0.074, "cells": 128, "mean_from_the_stack_with_no_layer": -0.718}, "r2SCAN": {"vacuum_step_hafnia_less_silica_eV": -0.763, "slab_gap_eV": 4.125, "highest_filled_state_shares": {"O": 0.94, "Si": 0.0, "Hf": 0.03, "Ba": 0.02, "Mg": 0.02}, "lowest_empty_state_shares": {"O": 0.48, "Si": 0.01, "Hf": 0.44, "Ba": 0.04, "Mg": 0.03}, "threshold_shift_V": -0.205, "largest_force_left_eV_per_angstrom": 0.107, "dopants": {"Ba": {"effective_coordination_number": 6.1, "oxygen_bond_angstrom": 2.79, "share_of_its_oxygens_on_Si": 0.62, "share_of_its_oxygens_on_Hf": 0.58}, "Mg": {"effective_coordination_number": 4.35, "oxygen_bond_angstrom": 2.048, "share_of_its_oxygens_on_Si": 0.37, "share_of_its_oxygens_on_Hf": 0.68}}, "Si_O_Si_bridges": 42, "oxygens_on_one_Si": 13, "O_O_bonds": 0}, "structure_from_the_learned_potentials": {"cell_angstrom": [10.5, 10.5, 29.0], "elements": "O O O Si O O Si O O Si Si Si O O Si Si O Si O Si O Si Si Si O O Si O Si O O O Si Si O O Si O O Si O O Si O O O O O O O O O O Si O Si Si O O Si O O O O O O O O Si O O O O Hf Hf O O O O O O O O Hf Hf O O Hf O O O Hf O O O O Hf Hf O O O O Hf O Hf O O O Hf O Hf Hf O O O O O Hf Hf Hf O O O Hf Hf O O Hf O Hf O O O Hf O Hf O O O O Hf O Hf O Ba O Ba Mg Mg Mg O Mg O Ba O O O O O Ba", "tags": "0110111100111100010000100000110111010111101111010000110011100111100010102121122122212112121111111122221112222122121112211221221112222211211222111111111111111111", "positions_angstrom": [[9.99, 1.163, 5.419], [6.613, 0.652, 11.245], [7.592, 2.029, 13.927], [6.334, 0.602, 7.209], [10.459, 8.392, 9.311], [9.222, 7.155, 11.312], [9.108, 2.797, 10.594], [0.319, 9.393, 11.622], [8.33, 4.993, 7.911], [7.31, 4.896, 9.176], [1.009, 2.872, 8.916], [4.788, 8.63, 10.05], [1.222, 6.883, 11.001], [9.807, 0.547, 13.563], [10.016, 8.405, 7.8], [2.273, 7.023, 7.029], [2.165, 5.665, 6.131], [7.568, 7.555, 11.079], [5.89, 4.426, 8.495], [10.462, 2.546, 6.208], [2.137, 4.033, 8.2], [7.879, 7.685, 5.986], [4.701, 6.265, 15.378], [8.198, 4.75, 6.295], [9.816, 9.944, 7.299], [5.176, 10.099, 6.657], [4.969, 8.501, 6.879], [7.59, 0.715, 6.19], [4.991, 0.91, 11.246], [5.998, 8.187, 10.99], [8.616, 7.689, 7.423], [8.826, 1.263, 10.121], [9.152, 2.059, 13.636], [10.498, 7.996, 10.852], [2.608, 6.528, 8.554], [7.781, 3.719, 10.246], [9.007, 10.452, 5.974], [1.85, 0.422, 13.164], [3.116, 5.153, 10.835], [7.65, 0.105, 10.092], [4.359, 4.929, 14.502], [3.49, 7.952, 6.434], [7.373, 6.932, 14.282], [7.215, 6.25, 10.026], [8.143, 9.127, 10.505], [4.491, 0.776, 12.832], [8.546, 9.016, 5.222], [9.87, 2.956, 14.859], [6.987, 0.029, 8.574], [0.841, 7.789, 7.078], [8.214, 6.169, 5.452], [1.482, 3.083, 5.847], [4.426, 10.222, 10.282], [3.21, 0.927, 13.892], [6.249, 7.796, 6.141], [5.566, 3.624, 7.096], [2.626, 6.545, 10.179], [5.836, 7.247, 14.729], [2.054, 2.06, 9.75], [2.477, 4.132, 6.615], [10.492, 2.224, 7.791], [9.37, 2.864, 12.21], [4.774, 2.454, 10.893], [3.513, 7.818, 10.611], [5.244, 5.684, 16.781], [5.664, 2.043, 7.409], [4.088, 3.887, 6.468], [4.992, 8.235, 8.468], [0.511, 10.003, 13.101], [6.736, 4.058, 6.048], [10.377, 3.534, 9.91], [9.41, 3.754, 5.865], [3.557, 0.365, 21.764], [6.645, 2.097, 18.098], [2.145, 5.622, 22.249], [0.979, 9.304, 16.466], [5.378, 0.743, 18.92], [8.766, 2.123, 23.729], [8.767, 9.119, 23.73], [2.334, 5.559, 20.022], [1.03, 0.372, 21.964], [6.281, 3.874, 21.964], [0.708, 9.123, 23.776], [3.626, 3.956, 19.49], [10.061, 0.372, 23.356], [0.538, 8.667, 14.024], [3.336, 7.179, 15.399], [2.146, 9.122, 22.25], [2.626, 10.346, 17.974], [8.766, 5.624, 23.731], [7.71, 2.269, 20.012], [9.263, 4.504, 15.974], [4.838, 5.875, 19.555], [7.527, 9.042, 20.177], [3.01, 3.816, 17.622], [3.597, 10.288, 14.999], [1.016, 8.96, 18.467], [3.257, 8.96, 16.388], [8.809, 7.366, 21.772], [3.516, 9.12, 23.722], [8.809, 0.368, 21.773], [0.707, 2.123, 23.777], [10.186, 7.889, 15.664], [10.214, 7.414, 17.763], [6.432, 9.314, 18.513], [6.282, 0.374, 21.964], [3.556, 3.869, 21.766], [1.028, 3.872, 21.961], [4.809, 7.372, 23.351], [9.95, 9.255, 19.567], [7.397, 9.123, 22.257], [2.144, 2.123, 22.249], [5.128, 9.035, 16.936], [5.955, 2.122, 23.777], [2.411, 7.476, 18.045], [10.467, 4.316, 17.525], [7.793, 5.458, 14.862], [4.808, 0.371, 23.35], [10.061, 3.872, 23.355], [9.198, 3.789, 19.556], [10.201, 2.134, 19.254], [1.031, 7.371, 21.963], [6.282, 7.374, 21.966], [8.876, 7.372, 19.606], [4.809, 3.872, 23.35], [5.956, 5.622, 23.778], [7.329, 7.38, 18.175], [3.556, 7.328, 19.732], [10.059, 5.688, 19.762], [7.396, 2.123, 22.256], [3.514, 2.12, 23.72], [3.516, 5.623, 23.721], [0.709, 5.621, 23.776], [10.061, 7.371, 23.355], [2.264, 9.095, 20.166], [6.422, 5.464, 18.417], [3.558, 7.368, 21.764], [2.812, 2.108, 19.98], [4.78, 8.905, 19.664], [8.806, 3.87, 21.773], [7.396, 5.623, 22.258], [5.956, 9.124, 23.777], [3.644, 0.247, 19.682], [7.692, 0.292, 17.849], [6.216, 3.893, 12.739], [8.306, 8.095, 14.98], [1.228, 2.048, 17.125], [8.979, 0.557, 19.776], [3.416, 3.418, 9.975], [4.228, 3.433, 15.98], [0.007, 5.972, 15.272], [0.997, 5.768, 18.403], [7.582, 5.605, 20.097], [6.401, 0.002, 14.917], [3.109, 2.349, 14.628], [7.292, 6.942, 12.672], [5.513, 3.599, 18.909], [7.907, 4.011, 17.723], [5.77, 2.248, 16.352], [1.948, 5.513, 13.37]]}, "structure_after_r2SCAN": {"cell_angstrom": [10.5, 10.5, 29.0], "elements": "O O O Si O O Si O O Si Si Si O O Si Si O Si O Si O Si Si Si O O Si O Si O O O Si Si O O Si O O Si O O Si O O O O O O O O O O Si O Si Si O O Si O O O O O O O O Si O O O O Hf Hf O O O O O O O O Hf Hf O O Hf O O O Hf O O O O Hf Hf O O O O Hf O Hf O O O Hf O Hf Hf O O O O O Hf Hf Hf O O O Hf Hf O O Hf O Hf O O O Hf O Hf O O O O Hf O Hf O Ba O Ba Mg Mg Mg O Mg O Ba O O O O O Ba", "tags": "0110111100111100010000100000110111010111101111010000110011100111100010102121122122212112121111111122221112222122121112211221221112222211211222111111111111111111", "positions_angstrom": [[9.99, 1.163, 5.419], [6.536, 0.617, 11.223], [7.484, 2.026, 13.765], [6.334, 0.602, 7.209], [10.394, 8.25, 9.295], [9.16, 7.151, 11.365], [9.086, 2.79, 10.556], [0.276, 9.402, 11.429], [8.33, 4.993, 7.911], [7.31, 4.896, 9.176], [0.996, 2.878, 8.92], [4.738, 8.629, 10.032], [1.172, 6.812, 10.984], [9.607, 0.425, 13.392], [10.016, 8.405, 7.8], [2.273, 7.023, 7.029], [2.165, 5.665, 6.131], [7.51, 7.53, 11.039], [5.89, 4.426, 8.495], [10.462, 2.546, 6.208], [2.137, 4.033, 8.2], [7.879, 7.685, 5.986], [4.412, 6.176, 15.032], [8.198, 4.75, 6.295], [9.816, 9.944, 7.299], [5.176, 10.099, 6.657], [4.969, 8.501, 6.879], [7.59, 0.715, 6.19], [4.924, 0.932, 11.109], [5.947, 8.21, 10.982], [8.616, 7.689, 7.423], [8.779, 1.259, 10.113], [9.044, 1.961, 13.505], [10.454, 7.925, 10.844], [2.608, 6.528, 8.554], [7.769, 3.73, 10.245], [9.007, 10.452, 5.974], [1.645, 0.448, 12.988], [3.098, 5.128, 10.788], [7.612, 0.086, 10.096], [4.109, 4.856, 14.129], [3.49, 7.952, 6.434], [7.149, 6.806, 14.123], [7.19, 6.286, 9.938], [8.097, 9.107, 10.496], [4.312, 0.863, 12.652], [8.546, 9.016, 5.222], [9.801, 2.791, 14.728], [6.987, 0.029, 8.574], [0.841, 7.789, 7.078], [8.214, 6.169, 5.452], [1.482, 3.083, 5.847], [4.365, 10.226, 10.178], [3.013, 0.949, 13.691], [6.249, 7.796, 6.141], [5.566, 3.624, 7.096], [2.597, 6.538, 10.186], [5.602, 7.152, 14.48], [2.031, 2.096, 9.793], [2.477, 4.132, 6.615], [10.492, 2.224, 7.791], [9.406, 2.837, 12.154], [4.799, 2.461, 10.681], [3.459, 7.832, 10.6], [4.913, 5.497, 16.421], [5.664, 2.043, 7.409], [4.088, 3.887, 6.468], [4.992, 8.235, 8.468], [0.369, 9.954, 12.928], [6.736, 4.058, 6.048], [10.347, 3.554, 9.88], [9.41, 3.754, 5.865], [3.276, 0.204, 21.387], [6.385, 1.94, 17.732], [1.864, 5.461, 21.872], [0.681, 9.221, 16.165], [5.135, 0.578, 18.544], [8.484, 1.962, 23.351], [8.486, 8.958, 23.352], [2.077, 5.427, 19.674], [0.748, 0.211, 21.586], [6.0, 3.712, 21.587], [0.427, 8.962, 23.398], [3.367, 3.822, 19.142], [9.78, 0.21, 22.979], [0.386, 8.575, 13.771], [3.068, 7.096, 15.056], [1.865, 8.961, 21.872], [2.383, 10.194, 17.637], [8.485, 5.462, 23.354], [7.427, 2.101, 19.631], [9.048, 4.354, 15.729], [4.587, 5.721, 19.179], [7.259, 8.894, 19.789], [2.684, 3.78, 17.302], [3.401, 10.292, 14.763], [0.756, 8.807, 18.13], [2.997, 8.859, 16.044], [8.528, 7.205, 21.394], [3.234, 8.959, 23.345], [8.528, 0.206, 21.395], [0.426, 1.962, 23.399], [9.993, 7.728, 15.341], [9.976, 7.244, 17.422], [6.176, 9.157, 18.128], [6.0, 0.213, 21.586], [3.275, 3.708, 21.388], [0.747, 3.711, 21.584], [4.528, 7.211, 22.973], [9.68, 9.089, 19.217], [7.116, 8.962, 21.879], [1.863, 1.962, 21.871], [4.853, 8.858, 16.587], [5.674, 1.961, 23.4], [2.164, 7.34, 17.68], [10.201, 4.148, 17.288], [7.527, 5.337, 14.73], [4.527, 0.21, 22.972], [9.78, 3.71, 22.978], [8.937, 3.642, 19.211], [9.93, 1.969, 18.937], [0.75, 7.21, 21.585], [6.001, 7.212, 21.588], [8.612, 7.203, 19.236], [4.528, 3.711, 22.972], [5.675, 5.461, 23.4], [7.067, 7.207, 17.794], [3.312, 7.181, 19.36], [9.801, 5.549, 19.435], [7.115, 1.962, 21.878], [3.233, 1.959, 23.342], [3.235, 5.462, 23.343], [0.428, 5.46, 23.398], [9.78, 7.21, 22.978], [2.01, 8.936, 19.801], [6.158, 5.303, 18.034], [3.277, 7.207, 21.387], [2.568, 1.95, 19.575], [4.536, 8.75, 19.304], [8.525, 3.709, 21.395], [7.115, 5.462, 21.88], [5.674, 8.963, 23.4], [3.41, 0.087, 19.322], [7.405, 0.13, 17.391], [6.087, 3.911, 12.598], [8.098, 7.984, 14.756], [1.01, 1.888, 16.859], [8.718, 0.393, 19.422], [3.425, 3.457, 9.851], [4.014, 3.441, 15.736], [-0.217, 5.792, 14.979], [0.776, 5.604, 18.074], [7.312, 5.429, 19.713], [6.218, -0.082, 14.61], [2.825, 2.384, 14.383], [7.145, 6.737, 12.519], [5.224, 3.44, 18.507], [7.648, 3.843, 17.381], [5.493, 2.139, 15.993], [1.658, 4.898, 13.128]]}, "run_times": ["melt and quench of 2 cells with the learned potential PET-MAD, 64 runs (160 atoms): 2,010 to 4,848 s each on 4 vCPUs (AMD EPYC, Intel Xeon).", "r²SCAN relaxation, 128 runs (160 atoms): 110 to 1,041 s each on 16 vCPUs (AMD EPYC, Intel Xeon).", "HSE06 single point, 4 runs (160 atoms): 398 to 559 s each on 16 vCPUs (AMD EPYC)."]}